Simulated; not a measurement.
{"reaction": "BiMe2F → BiMe2 + F", "what": "Loss of F from fluorodimethylbismuth as a radical, in the gas", "ligands": {"Me": "methyl"}, "about": "Each species is calculated as one uncharged molecule in vacuum, in its lowest form found, whatever its form in a real solid, liquid or vapour. Molecules are chosen to fill series, and some have never been made.", "series": ["Loss of F from MMe2F as a radical, in the gas", "Loss of X from BiMe2X as a radical, in the gas", "Loss of F from BiFZ2 as a radical, in the gas"], "method": {"program": "The DFT code, in Gaussian basis sets, with all electrons and scalar relativity (X2C).", "structures": "Shapes, conformers and spins were searched with the learned potential OrbMol-v2. The lowest few of each spin were then relaxed in PBE0-D3(BJ), which also gave the harmonic vibrations. That used x2c-TZVPPall on C and H, and the energies' basis on other atoms.", "energies": "Single points on those structures, each with a search for lower electronic states, in x2c-TZVPPall (quadruple zeta from K on) with added diffuse functions, and with no counterpoise correction. Open shells are unrestricted, and so is a singlet where that lowers it. Each species has the spin that is lowest in ωB97M-V, which is the main method. ωB97M(2) is a double hybrid.", "CCSD(T)": "On restricted Hartree–Fock orbitals, in x2c-TZVPPall, plus MP2's change on going to x2c-QZVPPall with added diffuse functions. Hf to Hg instead have cc-pwCVTZ-PP and cc-pwCVQZ-PP, with core potentials. The valence is correlated, with any shells just under it, and the rest is frozen. It isn't extrapolated to a complete basis.", "thermal_terms": "An ideal gas at 1 bar, of rigid rotors with PBE0-D3(BJ)'s unscaled harmonic vibrations. The entropy of modes under about 100 cm⁻¹ is damped by Grimme's formula. Only one conformer counts, so entropies and free energies of floppy molecules are rough. All the methods share these terms, and the spin–orbit shift.", "charges_and_bond_orders": "Intrinsic charges and spin populations come from the DFT code's own form of intrinsic atomic orbitals, and bond orders are Wiberg–Mayer indices in similar orbitals.", "spin_orbit_coupling": "Its shift is that of self-consistent two-component PBE0, in a triple-zeta basis with spin–orbit core potentials on heavy atoms. A light degenerate radical has its first-order lowering instead, and a free F, Cl or Br atom has its hydride's shift plus that lowering (an atom's from the DFT code's built-in PBE atom)."}, "check_against_measurements": "This reaction counts as unchecked, as the check had too few cases like it. On 36 measured main-group bond enthalpies (nearly all to H, halogens or alkyls, and none of them to Ga or In), ωB97M-V is off by a mean of 10 kJ/mol (3.1%), and passes the marks that were set beforehand.", "check_of_the_search": "Of 139 random reactions that were searched again, with 2.5 times the effort and other random starts, 0 of 263 species and 2 of 32 saddles came out over 4 kJ/mol lower. The largest fall in a barrier was 41 kJ/mol (13%). The reaction enthalpies moved by a mean of 0.1 kJ/mol (0.04%). That leaves out 1 whose repeat hadn't ended.", "products_less_reactants": {"enthalpy_at_298_K_kJ_per_mol": {"ωB97M-V": 419.7, "PBE0-D3(BJ)": 410.8, "r²SCAN-D4": 423.2, "ωB97M(2)": 420.4, "CCSD(T)": 414.6}, "agreement": "The 5 values agree on its sign. They span 12 kJ/mol, or 3% of ωB97M-V's.", "its_parts_kJ_per_mol": {"ωB97M-V electronic energy": 434.2, "spin–orbit shift": -11.6, "PBE0-D3(BJ) zero-point energy": -5.5, "heating to 298 K": 2.7}, "PBE0-D3(BJ)_entropy_at_298_K_J_per_mol_K": 129, "ωB97M-V_Gibbs_energy_at_1_bar_kJ_per_mol": {"298 K": 381, "500 K": 355, "700 K": 328}, "D3(BJ)_dispersion's_part_of_PBE0's_value_kJ_per_mol": 2.5}, "the_broken_bond_in_PBE0-D3(BJ)": {"ligand": "F", "distances_Å": {"Bi–F": 2.032}, "bond_order": 0.59, "relaxed_force_constant_N_per_m": 296, "ligand's_intrinsic_charge_e": -0.63, "ligand's_Bader_charge_e": -0.72, "electronic_energy_to_part_the_unrelaxed_fragments_kJ_per_mol": 425, "their_relaxation_afterwards_kJ_per_mol": {"the rest": -1, "the ligand": 0}}, "ceilings_on_the_rate": {"method": "A rough ceiling, as no path was searched: the equilibrium constant, times the rate at which the two products would rejoin if every collision of hard spheres 5 Å across did so, and at most kT/h. A barrier to rejoining, a change of spin or the need to line up makes the real rate lower, perhaps by powers of ten. It's the forward rate alone, in the high-pressure limit, so a small molecule at a reactor's pressure can be far slower, and a surface far faster. The rates aren't checked against measurements, and an error of 10 kJ/mol changes one 8-fold at 300 °C. The methods share their entropies, whose error can be tenfold too, and isn't in the spread.", "200 °C": {"log10_of_the_rate_per_s": {"ωB97M-V": -29.6, "PBE0-D3(BJ)": -28.6, "r²SCAN-D4": -30.0, "ωB97M(2)": -29.7, "CCSD(T)": -29.0}, "spread_across_methods_in_powers_of_ten": 1.4, "in_ωB97M-V": {"set_by": "the products' parting", "ΔH_kJ_per_mol": 420, "log10_of_the_prefactor_of_exp(−ΔH/RT)_per_s": 16.8}}, "300 °C": {"log10_of_the_rate_per_s": {"ωB97M-V": -21.5, "PBE0-D3(BJ)": -20.7, "r²SCAN-D4": -21.8, "ωB97M(2)": -21.6, "CCSD(T)": -21.1}, "spread_across_methods_in_powers_of_ten": 1.1, "in_ωB97M-V": {"set_by": "the products' parting", "ΔH_kJ_per_mol": 420, "log10_of_the_prefactor_of_exp(−ΔH/RT)_per_s": 16.7}}, "400 °C": {"log10_of_the_rate_per_s": {"ωB97M-V": -15.9, "PBE0-D3(BJ)": -15.2, "r²SCAN-D4": -16.1, "ωB97M(2)": -15.9, "CCSD(T)": -15.5}, "spread_across_methods_in_powers_of_ten": 1.0, "in_ωB97M-V": {"set_by": "the products' parting", "ΔH_kJ_per_mol": 420, "log10_of_the_prefactor_of_exp(−ΔH/RT)_per_s": 16.7}}}, "species": [{"species": "BiMe2F", "name": "fluorodimethylbismuth", "formula": "C2H6BiF", "spin": "singlet", "starts_relaxed": {"by the learned potential": 16, "by DFT, until clearly higher": 1}, "in_PBE0-D3(BJ)": {"bonds_to_the_centre": [{"ligand": "Me", "count": 2, "distances_Å": {"Bi–C": 2.236}, "bond_order": 0.94, "relaxed_force_constant_N_per_m": 188, "ligand's_intrinsic_charge_e": -0.24}, {"ligand": "F", "count": 1, "distances_Å": {"Bi–F": 2.032}, "bond_order": 0.59, "relaxed_force_constant_N_per_m": 296, "ligand's_intrinsic_charge_e": -0.63}], "angles_degrees": {"C–Bi–C": [92], "C–Bi–F": [93]}, "centre's_charge_e": {"intrinsic": 1.1, "Bader": 1.32}, "dipole_moment_D": 3.34, "highest_filled_level_eV": -7.18, "orbital_gap_eV": 6.03, "zero_point_energy_kJ_per_mol": 191.7, "entropy_at_298_K_J_per_mol_K": 362, "strongest_harmonic_infrared_bands_[cm⁻¹,km/mol]": [[486, 53], [539, 79], [803, 14], [1456, 14], [3060, 17]], "atoms_Å": "Bi 0.000 0.000 0.000; C -1.889 0.464 1.102; H -1.702 0.287 2.160; H -2.693 -0.180 0.752; H -2.156 1.509 0.941; C 1.214 1.316 1.339; H 1.048 0.978 2.361; H 0.883 2.349 1.231; H 2.270 1.239 1.086; F 0.368 -1.652 1.125"}}, {"species": "BiMe2", "name": "dimethylbismuth", "formula": "C2H6Bi", "spin": "doublet", "⟨S²⟩_in_ωB97M-V": 0.753, "starts_relaxed": {"by the learned potential": 16, "by DFT, until clearly higher": 1}, "in_PBE0-D3(BJ)": {"bonds_to_the_centre": [{"ligand": "Me", "count": 2, "distances_Å": {"Bi–C": 2.253}, "bond_order": 0.97, "relaxed_force_constant_N_per_m": 180, "ligand's_intrinsic_charge_e": -0.23}], "angles_degrees": {"C–Bi–C": [92]}, "centre's_charge_e": {"intrinsic": 0.46, "Bader": 0.62}, "centre's_intrinsic_spin_population": 1.03, "dipole_moment_D": 0.12, "highest_filled_level_eV": -5.34, "orbital_gap_eV": 3.03, "zero_point_energy_kJ_per_mol": 186.1, "entropy_at_298_K_J_per_mol_K": 333, "strongest_harmonic_infrared_bands_[cm⁻¹,km/mol]": [[478, 44], [803, 18], [1453, 11], [3060, 27], [3169, 14]], "atoms_Å": "Bi 0.000 0.000 0.000; C 0.480 -0.952 -1.985; H -0.381 -0.852 -2.646; H 0.712 -2.006 -1.841; H 1.336 -0.442 -2.425; C -0.292 2.024 -0.948; H -1.078 1.960 -1.699; H 0.639 2.332 -1.423; H -0.571 2.747 -0.183"}}, {"species": "F", "name": "fluorine atom", "formula": "F", "smiles": "[F]", "spin": "doublet", "⟨S²⟩_in_ωB97M-V": 0.752}], "run_times": ["search over shapes, conformers and spins, with the learned potential OrbMol-v2, 2 runs (9 to 10 atoms): 22 to 46 s each on 4 vCPUs (AMD EPYC).", "PBE0-D3(BJ) relaxations and vibrations, in the DFT code, 3 runs (1 to 10 atoms): 4 to 160 s each on 4 vCPUs (AMD EPYC).", "single points in four functionals, with PBE0's charges and bond orders, in the DFT code, 3 runs (1 to 10 atoms): 3 to 94 s each on 4 vCPUs (AMD EPYC).", "PBE0 single points without and with spin–orbit coupling, in the DFT code, 3 runs (2 to 10 atoms): 3 to 11 s each on 4 vCPUs (AMD EPYC).", "CCSD(T) in a triple-zeta basis, and MP2 in a quadruple-zeta one, in the DFT code, 2 runs (9 to 10 atoms): 32 to 61 s each on 16 vCPUs (AMD EPYC).", "CCSD(T) in a triple-zeta basis, and MP2 in a quadruple-zeta one, in the DFT code (1 atoms): 4 s on 4 vCPUs (AMD EPYC).", "PBE0-D3(BJ) single points of the two unrelaxed fragments, in the DFT code (9 atoms): 8 s on 4 vCPUs (AMD EPYC)."]}